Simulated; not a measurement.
{"formula": "Y2RuB10", "space_group": "Pbam", "property": "electric field gradients and quadrupole couplings", "method": {"name": "r²SCAN", "program": "dft", "known_error": "In our tests on 74 crystals, 83 quadrupole couplings of various elements lay typically 10% from the measured ones, and within 25% four times in five, though small ones can be far off."}, "notes": ["The gradients are for atoms at rest. Vzz is the tensor's principal value of largest size. A coupling is the size of eQVzz/h, for the isotope's tabulated quadrupole moment Q (Stone, IAEA, INDC(NDS)-0833, 2021). A site's number counts its element's sites in the structure's order."], "caution": "Some of these results are doubtful; see the notes after them.", "structure": {"cell": {"a": 5.696, "b": 11.304, "c": 4.164}, "sites": [["Y", "4g", 0.2247, 0.3708, 0], ["Ru", "2b", 0, 0, 0.5], ["B", "4h", 0.0573, 0.1923, 0.5], ["B", "4h", 0.1204, 0.5415, 0.5], ["B", "4h", 0.1347, 0.6976, 0.5], ["B", "8i", 0.2229, 0.1186, 0.2003]], "relaxed_in": "r²SCAN", "starting_structure": "a calculated one from the Alexandria database"}, "values": {"sites": {"Y": {"Vzz_1e21_V_per_m2": 4.54, "asymmetry": 0.19}, "Ru": {"Vzz_1e21_V_per_m2": -3.89, "asymmetry": 0.94, "isotope": "101Ru", "quadrupole_coupling_size_MHz": 43.3, "highest_NQR_line_MHz": 11.5}, "B1": {"Vzz_1e21_V_per_m2": -1.26, "asymmetry": 0.43, "Vzz_axis": "towards a neighbouring B", "isotope": "11B", "quadrupole_coupling_size_MHz": 1.24, "highest_NQR_line_MHz": 0.639}, "B2": {"Vzz_1e21_V_per_m2": -1.28, "asymmetry": 0.2, "Vzz_axis": "towards a neighbouring B", "isotope": "11B", "quadrupole_coupling_size_MHz": 1.26, "highest_NQR_line_MHz": 0.632}, "B3": {"Vzz_1e21_V_per_m2": -1.26, "asymmetry": 0.36, "Vzz_axis": "towards a neighbouring B", "isotope": "11B", "quadrupole_coupling_size_MHz": 1.23, "highest_NQR_line_MHz": 0.629}, "B4": {"Vzz_1e21_V_per_m2": -1.15, "asymmetry": 0.27, "Vzz_axis": "along c (towards a neighbouring B)", "isotope": "11B", "quadrupole_coupling_size_MHz": 1.13, "highest_NQR_line_MHz": 0.571}}}, "ground_state": {"method": "r²SCAN", "program": "dft", "energy_above_hull_meV_per_atom": 28, "magnetic_order": "none"}, "notes_on_the_results": {"notes": ["By Löwdin's projections, B1's p orbital along the axis of Vzz holds 0.93 electrons, and the two across it 0.82 each on average; B2's p orbital along the axis of Vzz holds 0.93 electrons, and the two across it 0.82 each on average; B3's p orbital along the axis of Vzz holds 0.94 electrons, and the two across it 0.79 each on average. These counts move charge from anions to cations, so they compare only between sites with like neighbours, and to about 0.03 electron. In our tests an imbalance of under 0.2 electron followed the gradient poorly.", "At Y and Ru, a coarser mesh of k-points may change the gradient by up to a quarter, or by 0.04 × 10²¹ V/m² where it is small.", "Where the asymmetry is near 1, Vzz's sign and axis say little."]}, "run_times": {"this_property": ["r²SCAN single point with electric field gradients, 2 runs (26 atoms): 8 s (192 k-points) and 11 s (378 k-points) on 16 vCPUs (AMD EPYC).", "r²SCAN single point (26 atoms, 324 k-points): 17 s on 16 vCPUs (Intel Xeon).", "Together these used 9.6 vCPU-minutes."]}}